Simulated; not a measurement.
{"property": "binding of a point defect to a dislocation", "host": "InP", "host_structure": "zinc-blende", "dislocation": "Lomer edge dislocation", "burgers_vector": "1/2⟨110⟩, 4.18 Å long", "line": "⟨110⟩", "glide_plane": "{001}", "core": "In core", "form": "5/7 ring (rings as seen along the line)", "defect": "As in place of In", "series": ["Substitutes for In, and its vacancy, at the Lomer edge dislocation (In core) in InP, by defect", "As in place of In at the dislocations of InP, by dislocation"], "definition": "The defect's energy in the perfect crystal less that at its best place found at the core, each over the same cell without it, so that a positive value means attraction. The defect is defined by the atoms added and removed, and may take any shape. The main value has the Fermi level at the middle of each method's own gap, and on each side the charge that HSE06 makes stable there, among those found. The cores' own bands keep their filling.", "cell": "A periodic cell of 560 atoms, 16.7 Å long along the line, has two straight dislocations of opposite sign. Each lies 21 Å from the nearest other, and the cell was strained to cancel its mean stress, except along the line. The two cores are chemically unlike, and can carry opposite charges, which shifts each one's electrostatic potential. One dislocation takes the defect.", "method": "Plane-wave PAW DFT in our DFT code, at 0 K, with no vibrations or spin–orbit coupling. Every run has a cutoff of 330 eV (the middle of its fade, and below the program's default for many elements) and Gaussian smearing of 0.01 eV. r²SCAN relaxed the structures, at its own lattice. The values in HSE06 and a dielectric-dependent r²SCAN hybrid (10.3% exact exchange, which is 1/ε∞ in r²SCAN) are single points on those. Each supercell's energy follows our DFT code's search for lower electronic states, magnetic ones included. The reference is a perfect supercell of 576 atoms with the same length along the line. Forces are under 0.02 eV/Å, at the k-point (¼, ¼, ¼). Charged cells have Kumagai and Oba's correction, with r²SCAN's static permittivity (a mean of 12.7), and the two cells are aligned by the potential at the atoms farthest from the cores. A charge counts only where our own test finds its carriers bound to the defect, and not spread through the cell or along a core. A carrier that only a hybrid's own relaxation would trap is missed.", "search": "At the core the learned potential PET-MAD made 54 relaxations, from unlike sites and from random leaps. At each charge of the main search another learned potential relaxed 34 starts. DFT relaxed 22 structures: the lowest of those and some sites picked for their strain or bonding, and at other charges its own lowest and some with a bond opened. The perfect crystal was searched likewise, with 13 in DFT.", "known_errors": "This kind of calculation missed its small check against measurements. In Si, r²SCAN binds neutral O 44% and neutral B 90% more strongly than measured, and neutral Au 53% more weakly, though measurements average over sites. A weaker check of sites, mostly against images of nitride alloys, passed with 9 of 10: in eight cases in GaN, AlN and diamond (four from one experiment) r²SCAN puts the solute on the observed side of the core, as its size alone would, and in GaN it picks the dislocation that gathers more Al, but not the one that gathers more Mg. Binding energies in other hosts, and the charge levels, are unchecked. In 15 repeats, a cell with 1.8 times the atoms changed r²SCAN's binding by 0.025 eV (3%) on average, and by up to 0.08 eV (20%) for a charged dopant in GaAs. In 5, a longer line changed it by 0.016 eV (1%) on average. In 29 random cases, two searches from different seeds, one twice as wide and neither with exchanges of atoms, gave main values within 0.05 eV in 25. For a vacancy and an interstitial in SiC they differed by 0.6 and 0.7 eV (19 and 66%). In 6 cases the energy at some charge differed by over 0.1 eV, so the other charges and the levels are less sure. On 67 bindings in 14 semiconductors, r²SCAN in VASP differed by 0.024 eV (2%) on average, and at most by 0.18 eV (43%), for Cu in InP. That leaves out five in which VASP ended in another spin state, and those in which it gave no value. In 58 tests of r²SCAN, PBEsol and RPBE on small cells, these settings gave forces within 0.5% of those at 600 eV with the default cores.", "doubts": ["A charged defect's binding here includes the electrostatic potential of a charged line, which depends on the distance to the other core, and in a real crystal on its screening.", "Some of these results are doubtful; see the notes after them."], "charge": {"at_the_core": 2, "in_the_perfect_crystal": 1}, "binding_energy_eV": {"r²SCAN": 2.27, "HSE06": 2.49, "dielectric-dependent r²SCAN hybrid": 2.4}, "agreement": "All find attraction. They span 0.22 eV, or 9% of their mean size.", "by_charge": {"+3": {"r²SCAN at the core": "3 P + 1 In at 2.34–2.92 Å, 1.0 μB, but not stable while the clean core is neutral, so the core itself may hold these carriers", "r²SCAN in the perfect crystal": "not calculated"}, "+2": {"r²SCAN at the core": "3 P + 1 In at 2.34–2.92 Å, 0.0 μB", "r²SCAN in the perfect crystal": "4 P at 2.38 Å, 0.0 μB", "binding_eV": {"r²SCAN": 2.46, "HSE06": 2.54}}, "+1": {"r²SCAN at the core": "3 P at 2.37–2.38 Å, 1.0 μB, and metastable, as freeing carriers to a band gains 0.69 eV", "r²SCAN in the perfect crystal": "4 P at 2.47–2.48 Å, 1.0 μB"}, "0": {"r²SCAN at the core": "3 P at 2.38–2.39 Å, 0.0 μB", "r²SCAN in the perfect crystal": "4 P at 2.55 Å, 0.0 μB", "binding_eV": {"r²SCAN": 1.37, "HSE06": 1.48}}, "−1": {"r²SCAN at the core": "not calculated", "r²SCAN in the perfect crystal": "3 P at 2.47–2.48 Å, 1.0 μB, and metastable, as freeing carriers to a band gains 0.71 eV"}, "−2": {"r²SCAN at the core": "leaves electrons in a band", "r²SCAN in the perfect crystal": "leaves electrons in a band"}}, "charge_levels": {"about": "Transitions between the charges that count, in eV above the perfect crystal's valence edge, so with no shallow, hydrogen-like ones. HSE06 has only the charges that r²SCAN makes stable, or nearly so, in or near its gap, at the core or in the crystal. The core's are given only within the window in which the clean core stays neutral, as judged by the clean array's bands and by opening a bond to trap two carriers.", "r²SCAN": {"crystal's_gap": 1.03, "in_the_perfect_crystal": {"+2/+1": 0.32, "+1/0": 0.64}, "window": [0.37, 0.61], "at_the_core": "none found", "binding_eV_with_the_Fermi_level_at_the_window's_ends": [2.41, 2.17]}, "HSE06": {"crystal's_gap": 1.36, "in_the_perfect_crystal": {"+2/+1": 0.63, "+1/0": 0.91}, "window": [0.59, 0.91], "at_the_core": "none found", "binding_eV_with_the_Fermi_level_at_the_window's_ends": [2.54, 2.26]}}, "by_place": {"about": "r²SCAN's binding at each unlike place that it relaxed, with the charge 0 there and in the perfect crystal. It leaves out 4 where the defect didn't hold that charge or the other dislocation changed, which may be lower. ", "columns": ["x from the core's middle (Å)", "y", "the clean site's volume (% over the crystal's)", "nearest atoms", "binding (eV)"], "rows": [[-2.9, 1.1, 9.2, "3 P at 2.38–2.39 Å", 1.37], [10.4, 7.3, -0.2, "4 P at 2.41–2.68 Å", 0.22, "between the dislocations"], [0.0, 4.0, 9.9, "4 P at 2.55–2.74 Å", 0.1]]}, "structures_in_r²SCAN": {"about": "Of the main states. Atoms are given in Å from the guest, with z along the line, and at the core y normal to {001}. The crystal's nearest neighbours are 2.56 Å apart. A Löwdin charge depends on its basis, and suits only a comparison of the two places.", "clean_core": {"period_ang": 4.18, "in_8.35_ang_of_line": {"rings_of_3_4_5_or_7_atoms": {"5": 4, "7": 4}, "atoms_without_their_four_usual_neighbours": {"In bonded to 1 In and 3 P": 4}}, "shortest_and_longest_bonds_ang": {"In–P": [2.47, 2.79], "In–In": [2.74, 2.74]}, "least_and_greatest_bond_angle_deg": [99, 133]}, "at_the_core": {"ang_from_the_core's_middle": 2.6, "side": "the extra half-plane's (compressed)", "clean_site's_Voronoi_volume_percent_over_the_crystal's": 5.7, "clean_site's_neighbours": {"In": 1, "P": 3}, "electron's_potential_energy_at_the_clean_site_over_the_far_atoms'_eV": 0.84, "nearest_atoms": "3 P + 1 In at 2.34–2.92 Å", "ang_off_its_site": 0.13, "host_atoms_that_moved_over_0.3_bonds": 0, "Lowdin_charge_e": 0.28, "moment_added_to_the_cell_muB": 0.0, "charge_correction_eV": 0.23, "atoms": ["As 0.00 0.00 0.00", "P -0.54 -1.16 1.96", "P -0.54 -1.16 -1.96", "P -1.54 1.77 0.00", "In 2.92 -0.02 0.00", "In 1.37 -2.82 -2.07", "In 1.38 -2.82 2.07", "In -3.93 0.45 0.00", "In -1.05 3.34 -2.10", "In -1.05 3.34 2.10", "P 3.30 -1.25 -2.13", "P 3.30 -1.25 2.13", "In 0.06 0.21 4.16", "In 0.06 0.21 -4.16", "In -2.60 -2.66 -2.03", "In -2.60 -2.66 2.03", "P 1.38 -4.23 0.00"]}, "in_the_perfect_crystal": {"nearest_atoms": "4 P at 2.47–2.48 Å", "ang_off_its_site": 0.0, "host_atoms_that_moved_over_0.3_bonds": 0, "Lowdin_charge_e": 0.35, "moment_added_to_the_cell_muB": 1.0, "guest's_Hirshfeld_moment_muB": 0.09, "charge_correction_eV": 0.06, "atoms": ["As 0.00 0.00 0.00", "P 0.00 2.47 0.00", "P -2.33 -0.82 0.00", "P 1.17 -0.82 -2.03", "P 1.17 -0.82 2.03", "In -2.38 -3.42 0.00", "In 1.19 -3.42 -2.06", "In 1.19 -3.42 2.07", "In -1.22 3.39 -2.11", "In -1.22 3.39 2.11", "In 3.63 0.02 -2.07", "In 2.44 3.39 0.00", "In -3.60 0.02 2.11", "In -3.60 0.02 -2.11", "In 3.63 0.02 2.07", "In -0.03 0.02 -4.18", "In -0.03 0.02 4.18"]}}, "notes_on_the_results": {"doubts": ["So whatever happens over about 5 Å from a core may owe more to the cell than to a lone dislocation."]}, "run_times": ["r²SCAN relaxation of the host alone in the dipole's cell, with a search for lower electronic states, in our DFT code (560 atoms): 52 s on one H200.", "a search of a defect's sites and shapes, with the learned potential PET-MAD, 2 runs (560 to 576 atoms): 232 to 454 s each on 16 vCPUs (AMD EPYC).", "r²SCAN relaxation of the defect in the dipole's cell, with a search for lower electronic states, in our DFT code, 22 runs (560 atoms): 54 to 145 s each on one H100.", "relaxations with a learned potential, and not DFT, 10 runs (560 to 576 atoms): 3 to 9 s each on one shared H100.", "HSE06 single point of the defect in the dipole's cell, with a search for lower electronic states, in our DFT code, 3 runs (560 atoms): 126 to 134 s each on one H100.", "HSE06 single point of the host alone in the dipole's cell, with a search for lower electronic states, in our DFT code (560 atoms): 99 s on one H200.", "r²SCAN relaxation of carriers that the clean core traps, in the dipole's cell, with a search for lower electronic states, in our DFT code (560 atoms): 52 s on one H200.", "HSE06 single point of carriers that the clean core traps, in the dipole's cell, with a search for lower electronic states, in our DFT code (560 atoms): 107 s on one H100.", "r²SCAN relaxation of carriers that the clean core traps, in the dipole's cell, with a search for lower electronic states, in our DFT code (560 atoms): 63 s on one H100.", "dielectric-dependent r²SCAN hybrid single point of the defect in the dipole's cell, with a search for lower electronic states, in our DFT code (560 atoms): 170 s on one H100.", "dielectric-dependent r²SCAN hybrid single point of the host alone in the dipole's cell, with a search for lower electronic states, in our DFT code (560 atoms): 132 s on one H200.", "r²SCAN relaxation of the host alone in the perfect supercell, with a search for lower electronic states, in our DFT code (576 atoms): 46 s on one H100.", "r²SCAN relaxation of the defect in the perfect supercell, with a search for lower electronic states, in our DFT code, 13 runs (576 atoms): 53 to 323 s each on one H100.", "HSE06 single point of the defect in the perfect supercell, with a search for lower electronic states, in our DFT code, 3 runs (576 atoms): 137 to 148 s each on one H100.", "HSE06 single point of the host alone in the perfect supercell, with a search for lower electronic states, in our DFT code (576 atoms): 111 s on one H200.", "dielectric-dependent r²SCAN hybrid single point of the defect in the perfect supercell, with a search for lower electronic states, in our DFT code (576 atoms): 182 s on one H100.", "dielectric-dependent r²SCAN hybrid single point of the host alone in the perfect supercell, with a search for lower electronic states, in our DFT code (576 atoms): 148 s on one H200."]}